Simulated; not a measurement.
{"material": "amorphous SiO₂/largely crystalline HfO₂ with an oxide layer of 75% Ga and 25% Nd", "family": "dipole layers between amorphous silica and largely crystalline hafnia", "design": {"dopant": "Ga", "codopant": "Nd", "share": 25}, "added_cations_1e14_per_cm2": {"Ga": 5.44, "Nd": 1.81}, "method": "Learned potentials made this structure. NEP89 quenched the two films, and PET-MAD relaxed them, and then, with every mass set to 25 u, melted the middle of the stack at 5000 K, held it at 3200 K for 4.5 ps, cooled it to 1400 K in 9 ps and then to 100 K, and relaxed it. r²SCAN in our DFT code at 500 eV (PAW, Γ point, dipole correction) then relaxed it for up to 12 steps, towards 0.12 eV/Å. Atoms tagged 0 stayed where the potentials put them, and those tagged 2 moved as one body. The undoped stacks' and crystalline oxides' values were calculated beforehand in our DFT code, with the same PAW files. A threshold shift is the vacuum step of a blank, which is the same stack with a layer of HfO₂, less this stack's. The learned potential is poor for open 4f shells, so it melted La in place of Nd, and only the DFT relaxation tells the two apart. There Nd is trivalent, with its 4f electrons held in the core, so their levels are left out of the gap.", "check_against_measurements": "This method missed its check: for six elements, differences between mean shifts were 0.32 V off, where 0.25 was allowed and predicting no change gives 0.44. That supports a large change's direction, and not its size. The other quantities are unchecked. No measured shift was compared for Ga. No measured shift was compared for Nd.", "limits": "There is no silicon channel, gate metal or fixed charge, and the layer was put at the interface by hand. The potentials have no explicit long-range electrostatics. PET-MAD's energies favour large dipoles more than r²SCAN's do, so it probably exaggerates differences between layers. The slab's free faces can set its gap. The melt's height is fixed by an assumed volume for each oxide, which the added thickness mostly repeats.", "note": "This is one small glass. Its step scatters from glass to glass by 0.6 to 1.2 V, depending on the layer, so only the mean of many is a prediction. A state's shares are as our DFT code divides it among the atoms, and another division would give other shares.", "caution": "Some of these results are doubtful; see the notes after them.", "zero_of_the_shifts": "The blank only adds HfO₂ to HfO₂, which should shift nothing, yet its vacuum step lies 0.26 ± 0.05 V from that of the stack with no layer, for an unknown cause. So the zero of these shifts is unsure by about that much, and those from the blank were mostly more negative than the measured ones. This layer's mean shift is negative from the blank and positive from the stack with no layer, so the calculation doesn't show which way it moves a threshold.", "threshold_shift_of_all_cells_V": {"mean": -0.177, "standard_error": 0.075, "cells": 128, "mean_from_the_stack_with_no_layer": 0.088}, "r2SCAN": {"vacuum_step_hafnia_less_silica_eV": -1.212, "slab_gap_eV": 4.388, "highest_filled_state_shares": {"Si": 0.02, "O": 0.96, "Hf": 0.01, "Nd": 0.0, "Ga": 0.02}, "lowest_empty_state_shares": {"Si": 0.02, "O": 0.49, "Hf": 0.36, "Nd": 0.02, "Ga": 0.11}, "threshold_shift_V": -0.621, "largest_force_left_eV_per_angstrom": 0.092, "dopants": {"Ga": {"effective_coordination_number": 4.27, "oxygen_bond_angstrom": 1.885, "share_of_its_oxygens_on_Si": 0.48, "share_of_its_oxygens_on_Hf": 0.52}, "Nd": {"effective_coordination_number": 5.27, "oxygen_bond_angstrom": 2.403, "share_of_its_oxygens_on_Si": 0.7, "share_of_its_oxygens_on_Hf": 0.5}}, "Si_O_Si_bridges": 42, "oxygens_on_one_Si": 14, "O_O_bonds": 0}, "structure_from_the_learned_potentials": {"cell_angstrom": [10.5, 10.5, 29.0], "elements": "Si O O O O Si O Si O O O O O O O O Si O O O O Si Si O Si Si Si Si O O O O O O O O O Si O O O Si Si O O O Si O Si Si Si Si O O Si O O O O O O O Si Si O O Si Si O Si O O Hf O O O Hf O O Hf O Hf Hf Hf O O O Hf Hf Hf O O O O O O O O O O O Hf O Hf Hf O O O Hf Hf O Hf O Hf O O O O O Hf Hf O O O O O Hf O O O O Hf Hf O Hf O O O O O O O Hf Hf Nd O O O O O Ga O O O Ga Ga O Ga Nd O O Ga Ga O", "tags": "11111001100110100000000001110111011111111100100110011011011010110000000121211111112121121212121212212222112111111121222221222111221221112222122211111111111111111111", "positions_angstrom": [[2.503, 9.505, 11.332], [5.235, 4.814, 11.483], [3.326, 7.768, 18.067], [1.679, 7.948, 11.357], [4.05, 10.08, 10.643], [8.188, 0.898, 6.913], [1.486, 5.811, 5.264], [1.471, 2.926, 15.38], [0.038, 5.852, 11.946], [5.612, 6.841, 7.261], [10.018, 4.666, 8.523], [9.23, 3.639, 10.99], [8.621, 7.957, 18.143], [2.063, 1.444, 7.884], [8.891, 9.114, 10.394], [3.98, 1.221, 5.935], [5.26, 0.381, 6.506], [0.76, 6.857, 7.579], [5.217, 0.581, 8.107], [10.128, 4.132, 6.017], [8.543, 2.496, 7.24], [6.962, 6.324, 8.059], [1.515, 7.2, 6.173], [6.756, 0.891, 6.101], [4.861, 9.972, 9.215], [1.53, 6.299, 11.349], [9.764, 2.113, 10.889], [5.461, 7.653, 15.491], [9.312, 0.175, 5.939], [1.795, 1.992, 14.078], [7.852, 5.762, 11.682], [2.16, 0.118, 12.657], [3.102, 7.544, 6.387], [10.293, 9.998, 12.527], [1.311, 1.872, 16.659], [7.708, 9.37, 12.688], [6.328, 9.573, 9.909], [0.63, 0.886, 13.171], [1.628, 10.284, 10.07], [10.38, 1.699, 9.424], [6.553, 5.523, 9.39], [4.015, 4.42, 12.49], [1.259, 4.335, 5.977], [4.125, 8.691, 8.522], [1.608, 5.729, 9.839], [7.865, 5.227, 7.194], [2.407, 1.551, 6.254], [5.858, 7.341, 11.177], [9.187, 4.889, 12.025], [0.943, 5.465, 8.4], [9.067, 4.085, 7.272], [7.799, 9.16, 9.217], [3.627, 8.691, 12.522], [0.387, 9.993, 7.803], [8.874, 10.024, 11.761], [10.09, 1.068, 14.428], [1.448, 0.438, 5.558], [8.572, 1.062, 11.269], [7.079, 0.347, 15.932], [7.754, 7.709, 8.492], [0.406, 2.004, 12.002], [8.077, 10.421, 8.258], [6.36, 5.844, 10.971], [9.12, 4.204, 15.19], [0.643, 8.482, 5.621], [5.111, 9.277, 6.182], [0.287, 9.986, 6.18], [4.492, 8.036, 7.065], [2.027, 2.975, 5.52], [0.948, 0.635, 8.804], [1.867, 4.512, 7.48], [0.34, 7.641, 14.844], [8.449, 9.791, 22.197], [8.372, 4.354, 18.188], [4.568, 9.784, 23.684], [3.459, 2.818, 20.031], [9.942, 0.991, 19.601], [8.691, 6.187, 19.934], [5.244, 0.351, 13.205], [2.209, 3.026, 18.254], [9.202, 9.539, 16.22], [4.59, 8.039, 19.498], [0.614, 1.029, 23.294], [2.069, 6.291, 18.547], [7.334, 1.042, 21.914], [0.508, 9.828, 19.373], [6.317, 0.899, 18.389], [5.866, 1.037, 23.308], [7.638, 6.238, 17.93], [3.206, 6.275, 22.203], [8.495, 9.887, 19.934], [1.759, 9.777, 23.722], [6.822, 7.418, 16.327], [4.568, 6.278, 23.685], [3.406, 1.249, 18.019], [1.761, 6.274, 23.722], [6.096, 8.835, 18.594], [7.014, 6.29, 23.736], [1.764, 2.776, 23.721], [3.49, 6.273, 20.157], [4.618, 4.534, 21.72], [0.617, 8.027, 23.299], [4.615, 1.032, 21.722], [0.616, 4.527, 23.298], [5.623, 8.992, 12.214], [3.445, 4.686, 18.182], [4.572, 2.786, 23.677], [5.942, 6.147, 19.012], [7.164, 2.742, 17.764], [10.083, 8.034, 19.573], [0.747, 2.539, 19.525], [4.708, 1.141, 19.565], [5.994, 3.04, 19.461], [9.905, 4.444, 19.603], [9.861, 1.041, 21.71], [5.808, 3.856, 16.799], [9.866, 8.036, 21.715], [4.619, 8.026, 21.725], [9.819, 9.79, 23.668], [5.865, 4.537, 23.31], [8.452, 6.29, 22.203], [4.332, 6.496, 15.718], [7.337, 8.039, 21.918], [7.014, 2.788, 23.73], [7.011, 9.788, 23.727], [2.74, 3.767, 15.968], [4.811, 4.605, 19.643], [4.682, 9.077, 15.673], [2.088, 1.027, 21.906], [9.82, 6.285, 23.676], [8.759, 2.747, 20.121], [8.45, 2.791, 22.199], [3.204, 9.778, 22.205], [0.854, 4.607, 18.119], [7.64, 9.809, 17.947], [5.996, 7.815, 13.93], [9.863, 4.539, 21.714], [2.092, 8.025, 21.913], [7.336, 4.544, 21.919], [2.088, 4.526, 21.908], [0.744, 6.368, 20.028], [9.822, 2.787, 23.671], [5.867, 8.034, 23.312], [3.204, 2.778, 22.2], [2.602, 7.801, 14.378], [2.722, 5.572, 12.266], [3.991, 1.222, 15.237], [8.619, 5.599, 15.884], [4.578, 4.569, 13.974], [3.844, 9.852, 20.075], [0.358, 8.715, 16.402], [8.856, 1.18, 17.785], [8.354, 2.876, 15.805], [1.905, 9.577, 15.881], [5.505, 0.161, 15.05], [2.75, 0.546, 16.453], [8.927, 4.459, 13.57], [4.447, 4.556, 15.773], [8.555, 7.678, 14.494], [0.223, 3.918, 15.273], [3.615, 2.881, 12.217], [3.59, 1.426, 13.316], [8.909, 0.97, 15.771], [0.639, 7.572, 17.791]]}, "structure_after_r2SCAN": {"cell_angstrom": [10.5, 10.5, 29.0], "elements": "Si O O O O Si O Si O O O O O O O O Si O O O O Si Si O Si Si Si Si O O O O O O O O O Si O O O Si Si O O O Si O Si Si Si Si O O Si O O O O O O O Si Si O O Si Si O Si O O Hf O O O Hf O O Hf O Hf Hf Hf O O O Hf Hf Hf O O O O O O O O O O O Hf O Hf Hf O O O Hf Hf O Hf O Hf O O O O O Hf Hf O O O O O Hf O O O O Hf Hf O Hf O O O O O O O Hf Hf Nd O O O O O Ga O O O Ga Ga O Ga Nd O O Ga Ga O", "tags": "11111001100110100000000001110111011111111100100110011011011010110000000121211111112121121212121212212222112111111121222221222111221221112222122211111111111111111111", "positions_angstrom": [[2.448, 9.559, 11.306], [5.192, 4.972, 11.565], [3.161, 8.115, 17.701], [1.548, 7.994, 11.41], [4.006, 10.17, 10.575], [8.188, 0.898, 6.913], [1.486, 5.811, 5.264], [1.222, 3.1, 15.172], [-0.034, 5.811, 11.863], [5.612, 6.841, 7.261], [10.018, 4.666, 8.523], [9.086, 3.698, 10.76], [8.363, 8.234, 17.821], [2.063, 1.444, 7.884], [8.886, 9.132, 10.388], [3.98, 1.221, 5.935], [5.26, 0.381, 6.506], [0.76, 6.857, 7.579], [5.217, 0.581, 8.107], [10.128, 4.132, 6.017], [8.543, 2.496, 7.24], [6.962, 6.324, 8.059], [1.515, 7.2, 6.173], [6.756, 0.891, 6.101], [4.861, 9.972, 9.215], [1.457, 6.334, 11.351], [9.666, 2.189, 10.724], [5.242, 7.84, 15.21], [9.312, 0.175, 5.939], [1.637, 2.148, 13.908], [7.809, 5.889, 11.607], [2.074, 0.221, 12.575], [3.102, 7.544, 6.387], [10.204, 10.149, 12.489], [1.078, 2.062, 16.474], [7.619, 9.511, 12.602], [6.333, 9.618, 9.9], [0.516, 1.063, 13.046], [1.581, 10.287, 10.056], [10.332, 1.702, 9.307], [6.512, 5.521, 9.376], [3.958, 4.55, 12.541], [1.259, 4.335, 5.977], [4.125, 8.691, 8.522], [1.608, 5.77, 9.836], [7.865, 5.227, 7.194], [2.407, 1.551, 6.254], [5.802, 7.448, 11.03], [9.083, 4.901, 11.86], [0.943, 5.465, 8.4], [9.067, 4.085, 7.272], [7.8, 9.162, 9.207], [3.563, 8.766, 12.388], [0.387, 9.993, 7.803], [8.809, 10.128, 11.69], [9.904, 1.387, 14.227], [1.448, 0.438, 5.558], [8.489, 1.131, 11.129], [6.91, 0.446, 15.647], [7.754, 7.709, 8.492], [0.337, 2.112, 11.808], [8.077, 10.421, 8.258], [6.301, 5.942, 10.935], [8.881, 4.354, 14.915], [0.643, 8.482, 5.621], [5.111, 9.277, 6.182], [0.287, 9.986, 6.18], [4.492, 8.036, 7.065], [2.027, 2.975, 5.52], [0.948, 0.635, 8.804], [1.867, 4.512, 7.48], [0.148, 7.888, 14.62], [8.269, 10.147, 21.826], [8.42, 4.802, 17.825], [4.388, 10.14, 23.312], [3.281, 3.211, 19.638], [9.844, 1.284, 19.252], [8.499, 6.544, 19.648], [5.118, 0.502, 12.972], [2.052, 3.35, 17.918], [9.03, 9.822, 15.952], [4.394, 8.401, 19.161], [0.434, 1.386, 22.923], [1.905, 6.655, 18.199], [7.154, 1.398, 21.543], [0.372, 10.143, 19.028], [6.213, 1.287, 18.104], [5.685, 1.393, 22.937], [7.344, 6.505, 17.706], [3.026, 6.631, 21.832], [8.366, 10.194, 19.604], [1.579, 10.133, 23.351], [6.545, 7.622, 16.126], [4.388, 6.635, 23.314], [3.286, 1.594, 17.693], [1.58, 6.63, 23.351], [5.826, 9.268, 18.22], [6.833, 6.647, 23.365], [1.583, 3.132, 23.35], [3.279, 6.571, 19.772], [4.438, 4.89, 21.349], [0.436, 8.384, 22.928], [4.434, 1.388, 21.351], [0.435, 4.883, 22.927], [5.561, 9.12, 12.057], [3.332, 5.062, 17.706], [4.391, 3.142, 23.306], [5.782, 6.629, 18.956], [7.244, 3.089, 17.876], [9.855, 8.365, 19.218], [0.54, 2.926, 19.201], [4.563, 1.488, 19.231], [5.828, 3.327, 19.373], [9.85, 4.865, 19.257], [9.681, 1.398, 21.339], [5.79, 4.616, 17.064], [9.685, 8.392, 21.344], [4.438, 8.383, 21.354], [9.638, 10.147, 23.297], [5.685, 4.893, 22.939], [8.271, 6.646, 21.832], [4.051, 6.739, 15.391], [7.156, 8.395, 21.546], [6.834, 3.144, 23.359], [6.831, 10.144, 23.356], [2.52, 3.902, 15.764], [4.696, 4.951, 19.209], [4.461, 9.26, 15.325], [1.907, 1.383, 21.535], [9.639, 6.641, 23.305], [8.489, 3.079, 19.652], [8.269, 3.147, 21.828], [3.024, 10.134, 21.834], [0.77, 4.966, 17.786], [7.45, 10.117, 17.623], [5.905, 7.924, 13.715], [9.683, 4.895, 21.343], [1.912, 8.382, 21.542], [7.156, 4.9, 21.548], [1.908, 4.883, 21.537], [0.536, 6.685, 19.679], [9.642, 3.143, 23.299], [5.687, 8.39, 22.941], [3.024, 3.135, 21.829], [2.38, 8.061, 14.19], [2.658, 5.693, 12.324], [3.865, 1.44, 15.012], [8.38, 5.822, 15.381], [4.531, 4.53, 14.041], [3.634, 10.214, 19.736], [0.182, 9.046, 16.093], [8.714, 1.459, 17.511], [8.072, 3.112, 15.653], [1.726, 9.879, 15.577], [5.328, 0.341, 14.808], [2.577, 0.82, 16.192], [8.77, 4.24, 13.292], [4.26, 4.862, 15.818], [8.348, 7.927, 14.394], [-0.002, 4.123, 15.115], [3.501, 3.066, 12.104], [3.475, 1.584, 13.127], [8.655, 1.25, 15.495], [0.443, 7.911, 17.49]]}, "notes_on_the_results": {"known_limit": "Where our DFT code holds a lanthanide's 4f shell in the core, it uses pslibrary's PAW files with an added f projector. That projector was set by agreement with VASP, so a repeat in VASP isn't wholly independent. "}, "run_times": ["melt and quench of 2 cells with the learned potential PET-MAD, 64 runs (164 atoms): 2,640 to 5,559 s each on 4 vCPUs (AMD EPYC, Intel Xeon).", "r²SCAN relaxation in our DFT code, 128 runs (164 atoms): 117 to 1,167 s each on 16 vCPUs (AMD EPYC, Intel Xeon).", "HSE06 single point in our DFT code, 4 runs (164 atoms): 481 to 775 s each on 16 vCPUs (AMD EPYC, Intel Xeon)."]}